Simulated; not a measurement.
{"formula": "CsLaZn2Cl8", "space_group": "R-3", "property": "Bader charges", "method": {"name": "r²SCAN+rVV10, with Bader's analysis of the density", "program": "our DFT code", "known_error": "In our tests on over 100 crystals, our DFT code's and VASP's mean charges of an element differed by 0.01 e in the median, and by about 0.3 e at most, in perchlorates, where our DFT code's match a calculation with all the electrons."}, "notes": ["A Bader charge is not an oxidation state: in a salt it's usually smaller, and in an alloy it also counts how the atoms share the space.", "Our own script averages the atoms' charges, and gives any maximum of the density on a bond between two like atoms of a non-metal or metalloid to those atoms.", "The remaining notes are on the crystal's structure and ground state.", "The gap of a halide in r²SCAN+rVV10 is typically 25 to 35% too narrow, by our tests."], "structure": {"cell": {"a": 6.469, "c": 27.936}, "sites": [["Cs", "3a", 0, 0, 0], ["La", "3b", 0, 0, 0.5], ["Zn", "6c", 0, 0, 0.2563], ["Cl", "6c", 0, 0, 0.3344], ["Cl", "18f", -0.0051, 0.3513, 0.4422]], "relaxed_in": "r²SCAN+rVV10", "starting_structure": "a calculated one from the Alexandria database"}, "values": {"mean_charges_e": {"Cs": 0.89, "La": 2.15, "Zn": 1.17, "Cl": -0.67}, "mean_basin_volumes_Å3": {"Cs": 37.4, "La": 20.9, "Zn": 12.6, "Cl": 31.8}}, "ground_state": {"method": "r²SCAN+rVV10", "program": "our DFT code", "energy_above_hull_meV_per_atom": 56, "magnetic_order": "none"}, "run_times": {"this_property": ["Our DFT code, r²SCAN+rVV10 single point with Bader charges (12 atoms, 196 k-points): 12 s on 16 vCPUs (Intel Xeon)."]}}